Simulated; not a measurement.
{"material": "amorphous SiO₂/largely crystalline HfO₂ with an oxide layer of 50% Gd and 50% Y", "family": "dipole layers between amorphous silica and largely crystalline hafnia", "design": {"dopant": "Y", "codopant": "Gd", "share": 50}, "added_cations_1e14_per_cm2": {"Gd": 3.63, "Y": 3.63}, "method": "Learned potentials made this structure. NEP89 quenched the two films, and PET-MAD relaxed them, and then, with every mass set to 25 u, melted the middle of the stack at 5000 K, held it at 3200 K for 4.5 ps, cooled it to 1400 K in 9 ps and then to 100 K, and relaxed it. r²SCAN in VASP at 420 eV (PAW, Γ point, dipole correction) then relaxed it for up to 12 steps, towards 0.12 eV/Å. Atoms tagged 0 stayed where the potentials put them, and those tagged 2 moved as one body. A threshold shift is the vacuum step of a blank, which is the same stack with a layer of HfO₂, less this stack's. The learned potential is poor for open 4f shells, so it melted Y in place of Gd, and only the DFT relaxation tells the two apart. There Gd is trivalent, with its 4f electrons held in the core, so their levels are left out of the gap. Our DFT code has no PAW file of Eu, Gd or Yb with 4f in the core, so VASP calculated these cells. The undoped ones are our DFT code's.", "check_against_measurements": "This method missed its check: for six elements, differences between mean shifts were 0.32 V off, where 0.25 was allowed and predicting no change gives 0.44. That supports a large change's direction, and not its size. The other quantities are unchecked. Measured with Gd alone, in other stacks: about −0.35 V from a cap of unknown dose, though +0.11 V without the gate's silicon overlayer (Caraveo-Frescas et al., Applied Physics Letters, 2012). Measured with Y alone, in other stacks: −0.14 V for 0.1 nm of its oxide, and −0.22 V for 0.7 nm (Zheng et al., IEEE Transactions on Electron Devices, 2022).", "limits": "There is no silicon channel, gate metal or fixed charge, and the layer was put at the interface by hand. The potentials have no explicit long-range electrostatics. PET-MAD's energies favour large dipoles more than r²SCAN's do, so it probably exaggerates differences between layers. The slab's free faces can set its gap. The melt's height is fixed by an assumed volume for each oxide, which the added thickness mostly repeats.", "note": "This is one small glass. Its step scatters from glass to glass by 0.6 to 1.2 V, depending on the layer, so only the mean of many is a prediction. A state's shares are of its weight inside VASP's PAW spheres, and another division would give other shares.", "zero_of_the_shifts": "The blank only adds HfO₂ to HfO₂, which should shift nothing, yet its vacuum step lies 0.26 ± 0.05 V from that of the stack with no layer, for an unknown cause. So the zero of these shifts is unsure by about that much, and those from the blank were mostly more negative than the measured ones.", "threshold_shift_of_all_cells_V": {"mean": -0.5, "standard_error": 0.072, "cells": 128, "mean_from_the_stack_with_no_layer": -0.236}, "r2SCAN": {"vacuum_step_hafnia_less_silica_eV": -0.469, "slab_gap_eV": 4.398, "highest_filled_state_shares": {"O": 0.93, "Si": 0.0, "Hf": 0.06, "Gd": 0.01, "Y": 0.01}, "lowest_empty_state_shares": {"O": 0.2, "Si": 0.0, "Hf": 0.73, "Gd": 0.04, "Y": 0.02}, "threshold_shift_V": -0.87, "largest_force_left_eV_per_angstrom": 0.326, "dopants": {"Gd": {"effective_coordination_number": 5.89, "oxygen_bond_angstrom": 2.328, "share_of_its_oxygens_on_Si": 0.39, "share_of_its_oxygens_on_Hf": 0.65}, "Y": {"effective_coordination_number": 5.1, "oxygen_bond_angstrom": 2.248, "share_of_its_oxygens_on_Si": 0.61, "share_of_its_oxygens_on_Hf": 0.5}}, "Si_O_Si_bridges": 40, "oxygens_on_one_Si": 16, "O_O_bonds": 0}, "structure_from_the_learned_potentials": {"cell_angstrom": [10.5, 10.5, 30.0], "elements": "O Si O O O O Si O O O Si O O O Si O O Si O Si O Si O O O Si O Si Si O Si Si O O O O Si O O O O O Si O O O O O Si Si Si Si O O O O O O O O Si O O Si Si Si O O Si O Si O Hf O O O Hf Hf Hf O O O Hf Hf O O O Hf Hf O O Hf O O O O Hf O O Hf Hf Hf O O O O O O Hf O Hf O O O O O Hf O Hf Hf O Hf O Hf O O O O O O Hf O Hf O O O O O Hf Hf O O O O Gd Y Y Gd O O O O O O O Y O O O O Gd O Gd Y", "tags": "10101111011001011011101010001011110111000010000100101010010000010110110022222221112212211212111112211222112221112121212121212121221122121211121111111111111111111111", "positions_angstrom": [[4.313, 4.711, 14.478], [9.276, 6.598, 9.212], [2.522, 8.283, 11.491], [2.996, 5.014, 5.495], [8.182, 3.372, 10.809], [2.222, 9.04, 17.46], [8.769, 4.738, 11.561], [9.075, 0.963, 11.257], [1.563, 6.036, 7.226], [8.59, 6.103, 10.594], [10.486, 1.109, 12.132], [9.256, 2.443, 7.779], [2.486, 1.594, 9.219], [6.435, 9.516, 12.905], [8.118, 1.306, 7.668], [5.454, 1.205, 13.903], [3.877, 5.974, 12.206], [5.619, 5.34, 8.766], [4.215, 10.302, 11.898], [3.753, 9.103, 10.829], [8.147, 4.905, 13.042], [3.418, 9.474, 7.749], [3.261, 7.214, 14.44], [8.483, 7.932, 8.693], [1.351, 0.874, 15.58], [4.455, 5.193, 6.198], [5.246, 6.572, 5.835], [1.819, 4.564, 6.562], [5.64, 0.365, 12.529], [4.248, 5.209, 7.855], [10.324, 1.216, 15.067], [1.708, 2.784, 10.048], [2.848, 5.608, 16.931], [10.362, 4.89, 11.874], [0.328, 7.123, 9.158], [8.365, 8.063, 13.732], [6.743, 8.129, 13.634], [2.628, 3.999, 10.55], [0.644, 3.569, 9.066], [4.739, 2.2, 7.912], [10.146, 8.079, 6.784], [4.772, 8.794, 7.173], [9.431, 8.649, 14.841], [6.522, 4.073, 8.246], [7.016, 1.912, 6.634], [3.622, 9.763, 9.351], [6.17, 6.789, 8.293], [6.468, 1.313, 11.511], [5.922, 2.996, 7.156], [5.887, 7.631, 6.92], [7.788, 1.759, 10.645], [8.675, 8.676, 7.268], [10.226, 1.892, 13.57], [8.685, 10.321, 7.316], [0.937, 2.073, 11.252], [0.257, 4.085, 6.459], [2.465, 3.141, 7.083], [0.707, 10.244, 12.502], [2.119, 8.528, 7.602], [7.323, 1.287, 9.083], [10.026, 3.853, 7.912], [3.101, 0.407, 7.016], [5.366, 3.873, 5.896], [5.205, 6.578, 11.464], [0.922, 7.451, 7.665], [5.783, 1.54, 15.456], [6.283, 6.835, 12.661], [9.201, 5.213, 8.313], [3.31, 5.758, 13.788], [5.559, 5.425, 10.378], [3.167, 1.871, 7.764], [7.318, 8.254, 6.43], [9.754, 2.422, 22.976], [8.4, 9.426, 24.436], [3.149, 5.922, 24.446], [8.399, 5.922, 24.438], [9.767, 5.921, 22.969], [7.098, 4.17, 24.075], [9.767, 9.424, 22.967], [0.196, 6.007, 16.544], [7.234, 7.374, 18.204], [3.601, 9.636, 15.242], [1.852, 7.672, 24.076], [7.104, 7.673, 24.067], [3.458, 0.728, 18.775], [8.341, 0.686, 22.486], [5.95, 2.424, 24.504], [2.356, 0.724, 20.454], [1.311, 5.503, 18.187], [3.091, 4.165, 22.495], [4.855, 4.102, 18.817], [1.845, 0.674, 24.083], [9.568, 9.343, 20.843], [2.061, 3.881, 19.18], [9.588, 7.52, 18.82], [7.1, 5.963, 20.44], [2.894, 0.227, 16.669], [0.697, 2.422, 24.505], [5.62, 4.17, 22.691], [3.581, 4.025, 20.33], [8.625, 4.443, 20.241], [4.515, 5.923, 22.973], [0.371, 4.17, 22.693], [5.959, 5.928, 24.496], [4.473, 7.377, 18.707], [7.559, 4.53, 18.361], [3.103, 7.675, 22.492], [5.619, 0.676, 22.691], [4.503, 2.424, 22.982], [5.484, 9.71, 17.768], [5.437, 0.218, 19.449], [4.257, 5.906, 20.833], [5.96, 9.421, 24.497], [1.797, 5.31, 13.464], [5.63, 7.674, 22.679], [6.366, 3.086, 15.671], [7.098, 0.675, 24.075], [4.119, 2.188, 20.858], [4.514, 9.424, 22.975], [3.347, 7.758, 20.312], [3.141, 2.425, 24.464], [8.271, 7.685, 20.326], [8.342, 4.164, 22.487], [5.848, 5.893, 18.795], [0.708, 5.926, 24.5], [4.538, 9.501, 20.813], [3.148, 9.426, 24.447], [9.265, 2.548, 20.75], [0.371, 0.677, 22.692], [3.09, 0.686, 22.497], [7.494, 9.36, 17.507], [9.036, 10.49, 18.17], [1.846, 4.17, 24.082], [8.391, 2.424, 24.455], [8.785, 8.213, 16.289], [0.382, 7.673, 22.683], [7.047, 1.509, 19.242], [8.354, 7.675, 22.482], [8.829, 0.646, 20.121], [8.853, 6.098, 17.403], [7.221, 9.488, 19.779], [0.707, 9.42, 24.499], [1.74, 6.96, 19.433], [2.011, 9.314, 20.513], [0.552, 9.077, 18.878], [7.932, 2.502, 17.253], [2.093, 9.059, 13.624], [4.123, 7.671, 16.444], [6.093, 7.722, 15.037], [8.411, 5.277, 15.652], [0.545, 0.814, 19.709], [9.578, 10.25, 14.94], [4.368, 1.695, 16.278], [0.274, 7.855, 14.384], [6.942, 0.646, 16.197], [4.216, 4.0, 16.66], [5.59, 5.705, 16.741], [9.927, 4.736, 18.663], [4.955, 7.982, 10.724], [9.595, 6.008, 20.94], [1.748, 5.75, 11.226], [9.631, 2.241, 16.076], [10.189, 5.562, 14.296], [6.549, 5.244, 14.642]]}, "structure_after_r2SCAN": {"cell_angstrom": [10.5, 10.5, 30.0], "elements": "O Si O O O O Si O O O Si O O O Si O O Si O Si O Si O O O Si O Si Si O Si Si O O O O Si O O O O O Si O O O O O Si Si Si Si O O O O O O O O Si O O Si Si Si O O Si O Si O Hf O O O Hf Hf Hf O O O Hf Hf O O O Hf Hf O O Hf O O O O Hf O O Hf Hf Hf O O O O O O Hf O Hf O O O O O Hf O Hf Hf O Hf O Hf O O O O O O Hf O Hf O O O O O Hf Hf O O O O Gd Y Y Gd O O O O O O O Y O O O O Gd O Gd Y", "tags": "10101111011001011011101010001011110111000010000100101010010000010110110022222221112212211212111112211222112221112121212121212121221122121211121111111111111111111111", "positions_angstrom": [[4.243, 4.64, 14.299], [9.276, 6.598, 9.212], [2.488, 8.247, 11.394], [2.996, 5.014, 5.495], [8.127, 3.36, 10.725], [2.194, 8.988, 17.18], [8.714, 4.712, 11.465], [9.028, 0.949, 11.206], [1.563, 6.036, 7.226], [8.541, 6.117, 10.562], [10.438, 1.08, 12.059], [9.256, 2.443, 7.779], [2.486, 1.594, 9.219], [6.442, 9.546, 12.8], [8.118, 1.306, 7.668], [5.335, 1.228, 13.773], [3.818, 5.94, 12.075], [5.619, 5.34, 8.766], [4.166, 10.274, 11.854], [3.74, 9.071, 10.798], [8.056, 4.887, 12.916], [3.418, 9.474, 7.749], [3.289, 7.201, 14.263], [8.483, 7.932, 8.693], [1.272, 0.745, 15.401], [4.455, 5.193, 6.198], [5.246, 6.572, 5.835], [1.819, 4.564, 6.562], [5.587, 0.364, 12.444], [4.248, 5.209, 7.855], [10.246, 1.142, 14.946], [1.708, 2.775, 10.046], [2.698, 5.54, 16.698], [10.308, 4.819, 11.747], [0.328, 7.123, 9.158], [8.334, 7.986, 13.596], [6.72, 8.215, 13.641], [2.64, 3.974, 10.535], [0.644, 3.569, 9.066], [4.739, 2.2, 7.912], [10.146, 8.079, 6.784], [4.772, 8.794, 7.173], [9.418, 8.591, 14.684], [6.522, 4.073, 8.246], [7.016, 1.912, 6.634], [3.622, 9.763, 9.351], [6.17, 6.789, 8.293], [6.407, 1.332, 11.445], [5.922, 2.996, 7.156], [5.887, 7.631, 6.92], [7.746, 1.752, 10.62], [8.675, 8.676, 7.268], [10.158, 1.87, 13.478], [8.685, 10.321, 7.316], [0.894, 2.044, 11.196], [0.257, 4.085, 6.459], [2.465, 3.141, 7.083], [0.653, 10.211, 12.405], [2.119, 8.528, 7.602], [7.323, 1.287, 9.083], [10.026, 3.853, 7.912], [3.101, 0.407, 7.016], [5.366, 3.873, 5.896], [5.18, 6.583, 11.466], [0.922, 7.451, 7.665], [5.689, 1.527, 15.313], [6.106, 6.871, 12.802], [9.201, 5.213, 8.313], [3.256, 5.724, 13.653], [5.61, 5.444, 10.381], [3.167, 1.871, 7.764], [7.318, 8.254, 6.43], [9.651, 2.364, 22.666], [8.296, 9.368, 24.127], [3.046, 5.864, 24.136], [8.296, 5.863, 24.128], [9.664, 5.863, 22.659], [6.995, 4.111, 23.765], [9.664, 9.365, 22.658], [0.085, 5.982, 16.334], [7.145, 7.345, 17.967], [3.596, 9.682, 15.029], [1.749, 7.613, 23.766], [7.001, 7.614, 23.758], [3.348, 0.661, 18.526], [8.238, 0.628, 22.176], [5.846, 2.366, 24.194], [2.227, 0.653, 20.17], [1.176, 5.414, 17.947], [2.988, 4.106, 22.185], [4.783, 4.079, 18.588], [1.742, 0.616, 23.773], [9.455, 9.283, 20.553], [1.993, 3.784, 18.866], [9.516, 7.363, 18.624], [7.001, 5.952, 20.216], [2.86, 0.21, 16.473], [0.594, 2.364, 24.196], [5.517, 4.111, 22.381], [3.475, 3.971, 20.052], [8.515, 4.382, 19.994], [4.412, 5.864, 22.664], [0.268, 4.111, 22.383], [5.856, 5.869, 24.186], [4.417, 7.362, 18.515], [7.426, 4.542, 18.165], [3.0, 7.616, 22.182], [5.516, 0.618, 22.382], [4.4, 2.365, 22.673], [5.34, 9.687, 17.512], [5.357, 0.169, 19.211], [4.155, 5.845, 20.549], [5.857, 9.362, 24.188], [1.738, 5.298, 13.33], [5.527, 7.616, 22.37], [6.282, 3.066, 15.492], [6.995, 0.617, 23.765], [4.025, 2.139, 20.561], [4.411, 9.366, 22.666], [3.224, 7.707, 20.051], [3.038, 2.367, 24.154], [8.163, 7.659, 20.053], [8.239, 4.105, 22.177], [5.754, 5.867, 18.603], [0.605, 5.867, 24.19], [4.411, 9.454, 20.533], [3.045, 9.367, 24.138], [9.156, 2.481, 20.458], [0.268, 0.618, 22.382], [2.987, 0.628, 22.187], [7.322, 9.281, 17.147], [8.901, 10.311, 17.902], [1.743, 4.111, 23.772], [8.288, 2.366, 24.145], [8.818, 8.107, 16.126], [0.278, 7.615, 22.373], [6.959, 1.47, 18.956], [8.251, 7.616, 22.172], [8.73, 0.576, 19.817], [8.74, 6.051, 17.198], [7.081, 9.452, 19.525], [0.604, 9.361, 24.189], [1.682, 6.875, 19.137], [1.893, 9.253, 20.182], [0.41, 9.01, 18.519], [7.868, 2.564, 17.055], [2.071, 9.052, 13.519], [4.087, 7.723, 16.302], [6.196, 8.162, 15.165], [8.329, 5.073, 15.524], [0.421, 0.745, 19.399], [9.458, 10.201, 14.78], [4.283, 1.706, 16.135], [0.27, 7.837, 14.213], [6.868, 0.642, 16.0], [4.095, 3.992, 16.481], [5.494, 5.715, 16.51], [9.795, 4.603, 18.369], [4.967, 7.978, 10.701], [9.503, 5.92, 20.655], [1.686, 5.775, 11.089], [9.607, 2.164, 15.983], [10.123, 5.526, 14.155], [6.484, 5.085, 14.5]]}, "run_times": ["melt and quench of 2 cells with the learned potential PET-MAD, 64 runs (164 atoms): 1,919 to 4,267 s each on 4 vCPUs (AMD EPYC, Intel Xeon).", "r²SCAN relaxation in VASP, 128 runs (164 atoms): 941 to 3,904 s each on 16 vCPUs (AMD EPYC, Intel Xeon).", "HSE06 single point in VASP, 4 runs (164 atoms): 1,253 to 2,311 s each on 16 vCPUs (AMD EPYC, Intel Xeon)."]}